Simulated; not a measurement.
{"formula": "CsAuCl2", "space_group": "P6_3/mmc", "property": "spin–orbit splittings at the band edges", "method": {"name": "r²SCAN with spin–orbit coupling", "program": "dft", "known_error": "In our tests on 11 semiconductors with no atom heavier than tellurium, r²SCAN's split-off energies were typically 5% under the measured ones (in Carrier and Wei, arXiv:cond-mat/0403409), while its gaps are usually too narrow, and its spin splittings have had only one test against measurement (Sakano et al., arXiv:1205.3005)."}, "notes": ["The bands, and so the gap, were made self-consistent with spin–orbit coupling, with no atom moved.", "The crystal has an inversion, which with time reversal keeps every level twofold, so no band's spins are split.", "The remaining notes are on the crystal's structure and ground state.", "In our tests on compounds of Rh, Ir, Pd, Pt or Au with oxygen or a halogen, the gap in r²SCAN+rVV10 was typically 30 to 50% narrower than HSE06's, which may itself be too wide.", "With spin–orbit coupling a gap in r²SCAN+rVV10 is usually too narrow, so it needn't be nearer the real one than the gap without."], "values": {"r²SCAN_gap_without_the_coupling_eV": 4.03, "r²SCAN_gap_with_the_coupling_eV": 3.76, "valence_top_at": "Γ", "conduction_bottom_at": "Γ", "valence_spin_splitting_meV": 0, "valence_spin_splitting_coefficient_α_eV_Å": 0, "conduction_spin_splitting_meV": 0, "conduction_spin_splitting_coefficient_α_eV_Å": 0}, "structure": {"cell": {"a": 5.605, "c": 13.879}, "sites": [["Cs", "2a", 0, 0, 0], ["Au", "2c", "1/3", "2/3", 0.25], ["Cl", "4f", "1/3", "2/3", 0.0868]], "relaxed_in": "r²SCAN+rVV10", "starting_structure": "a calculated one, made by putting other elements into a structure from the Materials Project or the Crystallography Open Database and relaxing it with the learned potential PET-OMat"}, "ground_state": {"method": "r²SCAN+rVV10", "program": "dft", "energy_above_hull_meV_per_atom": 167, "magnetic_order": "none"}, "notes_on_the_results": {"notes": ["Without the coupling, neither edge is a threefold level that lies clear of the other bands, so no split-off energy is given."]}, "run_times": {"this_property": ["r²SCAN single point, 2 runs (8 atoms): 7 s (32 k-points) and 13 s (147 k-points) on 4 vCPUs (Intel Xeon).", "r²SCAN single point with band energies, 2 runs (8 atoms, 32 k-points): 9 s (bands at 3 k-points) and 23 s (bands at 38 k-points) on 4 vCPUs (Intel Xeon).", "r²SCAN+SOC single point with band energies (8 atoms, 32 k-points, with a search for the band edges over many further k-points): 9 s on 16 vCPUs (Intel Xeon).", "Together these used 5.9 vCPU-minutes."]}}